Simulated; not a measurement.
{"formula": "Cs3RhH6", "space_group": "Fm-3m", "property": "relaxed structure and formation energy", "method": {"name": "r²SCAN", "program": "dft", "known_error": "On compounds other than oxides and halides in our tests, it missed measured formation enthalpies by 0.06 eV per atom and volumes by 1.6% on average. Its competing phases and elements may have used any of our builds. Put on one zero, their energies agreed within 0.13 meV per atom in nine of ten, but about one magnetic run in fifty ended in another state."}, "notes": ["A learned potential took the relaxation's first steps, and DFT finished it. No distortion of lower symmetry was looked for, except any that an order of spins or orbitals brings, so the crystal may be unstable against one.", "The hull is built from a list of measured and predicted phases of these elements, in the same method. Most of those were relaxed by a learned potential and then loosely by DFT, which in a few left the potential's cell as it was.", "In our tests the cohesive energies of 22 transition metals missed by 0.4 eV per atom on average, and a compound carries its elements' errors in proportion.", "The formation energy leaves out zero-point energy, which matters with so much hydrogen.", "A label such as Cs1 counts that element's sites, in the structure's order.", "The formation energy is relative to bcc Cs, fcc Rh and H₂ molecules.", "Our list of phases has no other structure of this formula, so none was compared.", "The gap in r²SCAN is typically 20 to 30% too narrow, by our tests."], "structure": {"cell": {"a": 9.112}, "sites": [["Cs", "4a", 0, 0, 0], ["Cs", "8c", 0.25, 0.25, 0.25], ["Rh", "4b", 0.5, 0.5, 0.5], ["H", "24e", 0.3168, 0, 0]], "relaxed_in": "r²SCAN", "before_relaxation": {"source": "a calculated one from the Alexandria database", "space_group": "Fm-3m", "cell": {"a": 9.13}, "sites": [["Cs", "4a", 0, 0, 0], ["Cs", "8c", 0.25, 0.25, 0.25], ["Rh", "4b", 0.5, 0.5, 0.5], ["H", "24e", 0.3155, 0, 0]]}}, "values": {"formation_energy_eV_per_atom": -0.392, "energy_above_hull_meV_per_atom": 0, "cohesive_energy_eV_per_atom": 2.54, "band_gap_eV": 3.12, "gap_is_direct": true, "least_direct_gap_eV": 3.12, "density_g_per_cm3": 4.46, "volume_Å3_per_atom": 18.91, "magnetic_order": "none", "dimensions_of_bonding": 3, "is_polar": false, "nearest_neighbours_Å": {"Rh–H": 1.67, "Cs–H": 2.89}, "neighbours": {"Cs1": "6 H at 2.89 Å [CsH₆ octahedron]", "Cs2": "12 H at 3.28 Å", "Rh": "6 H at 1.67 Å [RhH₆ octahedron]", "H": "1 Rh at 1.67 Å and 5 Cs (1 at 2.89 and 4 at 3.28 Å)"}, "shortest_distances_of_other_pairs_Å": {"Cs–Cs": 3.95, "Cs–Rh": 3.95}, "lowest_mixture_of_other_formulas": [{"formula": "Cs4RhH6", "space_group": "Im-3m", "share_of_atoms": 0.471, "formation_energy_eV_per_atom": -0.306, "structure_is_from": "Alexandria"}, {"formula": "Cs5Rh2H13", "space_group": "Amm2", "share_of_atoms": 0.429, "formation_energy_eV_per_atom": -0.353, "structure_is_from": "our own calculations"}, {"formula": "Cs3Rh2H9", "space_group": "P6_3/mmc", "share_of_atoms": 0.1, "formation_energy_eV_per_atom": -0.351, "structure_is_from": "Alexandria"}], "energy_above_that_mixture_meV_per_atom": -61}, "notes_on_the_results": {"notes": ["The relaxed crystal is itself among the listed phases, one from Alexandria.", "No moments survive from a start with parallel spins.", "The band gap is direct, at Γ."]}, "run_times": {"relaxation_and_ground_state": ["The learned potential PET-MAD, first guess at the structure, which DFT may not use (10 atoms): 12 s on 4 vCPUs (AMD EPYC).", "r²SCAN single point, 2 runs (10 atoms): 6 s (4×4×4 k-mesh, spin-polarised) and 6 s (6×6×6 k-mesh) on 4 vCPUs (AMD EPYC).", "r²SCAN relaxation (10 atoms, 4×4×4 k-mesh, 4 steps): 7 s on 4 vCPUs (AMD EPYC).", "r²SCAN single point with band energies, 2 runs (10 atoms, 4×4×4 k-mesh): 5 s (bands at 2 k-points) and 6 s (bands at 32 k-points) on 4 vCPUs (AMD EPYC).", "Together these used 2.8 vCPU-minutes."]}}